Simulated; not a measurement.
{"series": "XPS lines: interstitial H in a stack of amorphous ZrO₂ on amorphous Al₂O₃, by its depth at interface 1, amorphous ZrO₂ under amorphous Al₂O₃", "what_changes": "its depth. The atom with the hole differs too, as each member says", "about": "These values are gathered from the members' own records, and the series may have further members that aren't given here. A pair of members is compared in the methods that have both. The methods disagree on it if two put it in opposite orders, each by more than any stated margin, and it's otherwise too close to tell if one is within that margin. Signs are counted likewise. A percentage is null where the mean size is within the margin. Agreement between methods doesn't show that they're right.", "quantities": [{"quantity": "the change that the defect makes in an atom's O 1s binding energy, in eV, with the defect in charge +1", "methods_and_checks": ["XPS binding energies by ΔSCF in VASP 6.6.1, with plane waves to 420 eV and PAW potentials, in the screened hybrid HSE06, the meta-GGA r²SCAN and the GGA PBEsol, each self-consistent. A binding energy is the total energy with one core electron taken from one atom, less the ground state's, with the atoms held. The valence electrons relax about the hole. The hole is spherical and has no spin, and the other core electrons are frozen, so there are no multiplets, spin–orbit splittings, satellites or widths. The structures were relaxed beforehand in our DFT code's HSE06. The runs have the one k-point (¼, ¼, ¼). The electron leaves the cell, and the hole's periodic images are removed by this study's own solution of Komsa and Pasquarello's model, with the layers' calculated optical permittivities. That leaves a lone hole at its nearest interface, with the thick layer on each side going on for ever, and with any layer of under 8.5 Å between them as it is. No layer has free carriers. The defect has the lowest form that a search found near its site, from starts that were built by rule or proposed by learned potentials. It's named as it was built, and its bonds show what it became. Only a few of the added and near atoms have a hole. Most near ones were picked for a bond to an added atom or for the largest change of their potential in our DFT code, so they aren't typical. Each charge has the spin that a search for lower electronic states found in our DFT code, and keeps it with the hole. Of the charges that stayed at the defect, those given are up to three that HSE06 has lowest as the Fermi level crosses the gap of amorphous ZrO₂, with the one at its top, and the neutral one of a bare O vacancy. None under −4 was tried, and those over +4 only for some impurities and added protons. The defect's own images are removed by that model too, with static permittivities, and its cell is lined up with the clean stack at the far atoms. Each binding energy is calculated as a difference from the same line in a gas, and put on an absolute scale by the measured O 1s at 539.9 eV in H₂O (as given in Huang, J. Chem. Theory Comput., 20, 7990, 2024). A shift uses no measured value. The valence edge of amorphous ZrO₂ is its bulk's, at the layer's middle in the clean stack, in each functional's own bands, and a crystal's includes spin–orbit coupling. Its distance from this cell's last filled level is our DFT code's, with r²SCAN's for PBEsol. A measurement from the Fermi level is higher by that level's height over the edge. Against measurements, this study's HSE06 values (r²SCAN's at metals) were off on average by 0.32 eV (28.4%) in 55 shifts of atoms at interfaces or defects (with the right sign in 50 of the 51 of 0.3 eV or more), 0.33 eV (12.1%) in 16 shifts between layers (with the right sign in 16 of the 16 of 0.3 eV or more) and 0.42 eV (42% of a typical shift of 1 eV) in 38 lines counted from another element's or from a metal's Fermi level. Our marks are 25% with nine right signs in ten for each of the first two groups, and 0.5 eV for the third. By those, the first misses. Without GeO₂'s values, whose miss led us to change Ge's PAW file, the first group was 0.29 eV (26.6%) off, and the first misses. 49 more measured values have no calculated one. A measured peak's assignment to a bonding is itself often inferred, and some were measured on another shell, as Ga's and Ge's 3d. Of the shifts in the first two groups, O's 12 were 0.50 eV (32.1%) off. As a test of the frozen core, HSE06's shifts between gas molecules were set against all-electron ΔSCF in PySCF: O 1s was, on average over 15 shifts, 0.02 eV (1%) off. Each value is one atom's, in one small model, and atoms of one bonding differ by a few tenths of an eV in a glass. The core is frozen but for the hole."], "members": [{"member": "interstitial H, 5.1 Å into the amorphous ZrO₂ from interface 1: O77, 3.5 Å from the defect's centre, with bonds to three Zr", "note": "With the defect in charge +1, 5 bonds beyond the defect's own atoms have formed or broken, so the changes include a rearrangement of the stack.", "HSE06": 0.05, "r²SCAN": 0.04, "PBEsol": 0.03}, {"member": "interstitial H, 5.1 Å into the amorphous ZrO₂ from interface 1: O90, bonded to the added H, with bonds to two Zr and one H", "note": "With the defect in charge +1, 5 bonds beyond the defect's own atoms have formed or broken, so the changes include a rearrangement of the stack.", "HSE06": 1.73, "r²SCAN": 1.69, "PBEsol": 1.53}, {"member": "interstitial H, 4.1 Å into the amorphous ZrO₂ from interface 1: O213, bonded to the added H, with bonds to three Zr and one H", "HSE06": 2.42, "r²SCAN": 2.37, "PBEsol": 2.19}, {"member": "interstitial H, 4.1 Å into the amorphous ZrO₂ from interface 1: O77, 3.4 Å from the defect's centre, with bonds to three Zr", "HSE06": 0.19, "r²SCAN": 0.18}, {"member": "interstitial H, 2.4 Å into the amorphous ZrO₂ from interface 1: O226, 3.3 Å from the defect's centre, with bonds to four Zr", "HSE06": 0.37, "r²SCAN": 0.35}, {"member": "interstitial H, 2.4 Å into the amorphous ZrO₂ from interface 1: O50, bonded to the added H, with bonds to three Zr and one H", "HSE06": 2.02, "r²SCAN": 2.0, "PBEsol": 1.81}, {"member": "interstitial H, at interface 1: O210, bonded to the added H, with bonds to three Zr and one H", "HSE06": 2.68, "r²SCAN": 2.64, "PBEsol": 2.43}, {"member": "interstitial H, at interface 1: O242, 2.9 Å from the defect's centre, with bonds to two Al and one Zr", "HSE06": 0.21, "r²SCAN": 0.2, "PBEsol": 0.19}, {"member": "interstitial H, 1.6 Å into the amorphous Al₂O₃ from interface 1: O116, bonded to the added H, with bonds to two Al and one H", "HSE06": 2.4, "r²SCAN": 2.36, "PBEsol": 2.19}, {"member": "interstitial H, 1.8 Å into the amorphous Al₂O₃ from interface 1: O201, bonded to the added H, with bonds to one Al, one H and one Zr"}, {"member": "interstitial H, 1.8 Å into the amorphous Al₂O₃ from interface 1: O96, 4.9 Å from the defect's centre, with bonds to four Al"}, {"member": "interstitial H, 2.2 Å into the amorphous Al₂O₃ from interface 1: O232, 3.4 Å from the defect's centre, with bonds to three Al", "note": "With the defect in charge +1, 9 bonds beyond the defect's own atoms have formed or broken, so the changes include a rearrangement of the stack.", "HSE06": 0.09, "r²SCAN": 0.07, "PBEsol": 0.07}, {"member": "interstitial H, 2.2 Å into the amorphous Al₂O₃ from interface 1: O243, bonded to the added H, with bonds to two Al and one H", "note": "With the defect in charge +1, 9 bonds beyond the defect's own atoms have formed or broken, so the changes include a rearrangement of the stack.", "HSE06": 1.98, "r²SCAN": 1.96, "PBEsol": 1.81}]}, {"quantity": "the change that the defect makes in an atom's Zr 3d binding energy, in eV, with the defect in charge +1", "methods_and_checks": ["XPS binding energies by ΔSCF in VASP 6.6.1, with plane waves to 420 eV and PAW potentials, in the screened hybrid HSE06, the meta-GGA r²SCAN and the GGA PBEsol, each self-consistent. A binding energy is the total energy with one core electron taken from one atom, less the ground state's, with the atoms held. The valence electrons relax about the hole. The hole is spherical and has no spin, and the other core electrons are frozen, so there are no multiplets, spin–orbit splittings, satellites or widths. The structures were relaxed beforehand in our DFT code's HSE06. The runs have the one k-point (¼, ¼, ¼). The electron leaves the cell, and the hole's periodic images are removed by this study's own solution of Komsa and Pasquarello's model, with the layers' calculated optical permittivities. That leaves a lone hole at its nearest interface, with the thick layer on each side going on for ever, and with any layer of under 8.5 Å between them as it is. No layer has free carriers. The defect has the lowest form that a search found near its site, from starts that were built by rule or proposed by learned potentials. It's named as it was built, and its bonds show what it became. Only a few of the added and near atoms have a hole. Most near ones were picked for a bond to an added atom or for the largest change of their potential in our DFT code, so they aren't typical. Each charge has the spin that a search for lower electronic states found in our DFT code, and keeps it with the hole. Of the charges that stayed at the defect, those given are up to three that HSE06 has lowest as the Fermi level crosses the gap of amorphous ZrO₂, with the one at its top, and the neutral one of a bare O vacancy. None under −4 was tried, and those over +4 only for some impurities and added protons. The defect's own images are removed by that model too, with static permittivities, and its cell is lined up with the clean stack at the far atoms. Each binding energy is calculated as a difference from the same line in a gas. A shift uses no measured value. The valence edge of amorphous ZrO₂ is its bulk's, at the layer's middle in the clean stack, in each functional's own bands, and a crystal's includes spin–orbit coupling. Its distance from this cell's last filled level is our DFT code's, with r²SCAN's for PBEsol. A measurement from the Fermi level is higher by that level's height over the edge. Against measurements, this study's HSE06 values (r²SCAN's at metals) were off on average by 0.32 eV (28.4%) in 55 shifts of atoms at interfaces or defects (with the right sign in 50 of the 51 of 0.3 eV or more), 0.33 eV (12.1%) in 16 shifts between layers (with the right sign in 16 of the 16 of 0.3 eV or more) and 0.42 eV (42% of a typical shift of 1 eV) in 38 lines counted from another element's or from a metal's Fermi level. Our marks are 25% with nine right signs in ten for each of the first two groups, and 0.5 eV for the third. By those, the first misses. Without GeO₂'s values, whose miss led us to change Ge's PAW file, the first group was 0.29 eV (26.6%) off, and the first misses. 49 more measured values have no calculated one. A measured peak's assignment to a bonding is itself often inferred, and some were measured on another shell, as Ga's and Ge's 3d. As a test of the frozen core, HSE06's shifts between gas molecules were set against all-electron ΔSCF in PySCF: Zr 3d was, in one shift, 0.09 eV (4%) too large. Each value is one atom's, in one small model, and atoms of one bonding differ by a few tenths of an eV in a glass. The core is frozen but for the hole."], "members": [{"member": "interstitial H, 5.1 Å into the amorphous ZrO₂ from interface 1: Zr5, 3.3 Å from the defect's centre, with bonds to seven O", "note": "With the defect in charge +1, 5 bonds beyond the defect's own atoms have formed or broken, so the changes include a rearrangement of the stack.", "HSE06": 0.06, "r²SCAN": 0.06, "PBEsol": 0.06}, {"member": "interstitial H, 4.1 Å into the amorphous ZrO₂ from interface 1: Zr8, 2.7 Å from the defect's centre, with bonds to six O", "HSE06": 0.37, "r²SCAN": 0.35}, {"member": "interstitial H, 2.4 Å into the amorphous ZrO₂ from interface 1: Zr31, 4.2 Å from the defect's centre, with bonds to six O", "HSE06": 0.14, "r²SCAN": 0.13, "PBEsol": 0.12}, {"member": "interstitial H, at interface 1: Zr2, 2.8 Å from the defect's centre, with bonds to six O", "HSE06": 0.49, "r²SCAN": 0.46, "PBEsol": 0.42}, {"member": "interstitial H, 1.6 Å into the amorphous Al₂O₃ from interface 1: Zr15, 3.9 Å from the defect's centre, with bonds to seven O", "r²SCAN": 0.3}]}, {"quantity": "the change that the defect makes in an atom's O 1s binding energy, in eV, with the defect in charge −1", "methods_and_checks": ["XPS binding energies by ΔSCF in VASP 6.6.1, with plane waves to 420 eV and PAW potentials, in the screened hybrid HSE06, the meta-GGA r²SCAN and the GGA PBEsol, each self-consistent. A binding energy is the total energy with one core electron taken from one atom, less the ground state's, with the atoms held. The valence electrons relax about the hole. The hole is spherical and has no spin, and the other core electrons are frozen, so there are no multiplets, spin–orbit splittings, satellites or widths. The structures were relaxed beforehand in our DFT code's HSE06. The runs have the one k-point (¼, ¼, ¼). The electron leaves the cell, and the hole's periodic images are removed by this study's own solution of Komsa and Pasquarello's model, with the layers' calculated optical permittivities. That leaves a lone hole at its nearest interface, with the thick layer on each side going on for ever, and with any layer of under 8.5 Å between them as it is. No layer has free carriers. The defect has the lowest form that a search found near its site, from starts that were built by rule or proposed by learned potentials. It's named as it was built, and its bonds show what it became. Only a few of the added and near atoms have a hole. Most near ones were picked for a bond to an added atom or for the largest change of their potential in our DFT code, so they aren't typical. Each charge has the spin that a search for lower electronic states found in our DFT code, and keeps it with the hole. Of the charges that stayed at the defect, those given are up to three that HSE06 has lowest as the Fermi level crosses the gap of amorphous ZrO₂, with the one at its top, and the neutral one of a bare O vacancy. None under −4 was tried, and those over +4 only for some impurities and added protons. The defect's own images are removed by that model too, with static permittivities, and its cell is lined up with the clean stack at the far atoms. Each binding energy is calculated as a difference from the same line in a gas, and put on an absolute scale by the measured O 1s at 539.9 eV in H₂O (as given in Huang, J. Chem. Theory Comput., 20, 7990, 2024). A shift uses no measured value. The valence edge of amorphous ZrO₂ is its bulk's, at the layer's middle in the clean stack, in each functional's own bands, and a crystal's includes spin–orbit coupling. Its distance from this cell's last filled level is our DFT code's, with r²SCAN's for PBEsol. A measurement from the Fermi level is higher by that level's height over the edge. Against measurements, this study's HSE06 values (r²SCAN's at metals) were off on average by 0.32 eV (28.4%) in 55 shifts of atoms at interfaces or defects (with the right sign in 50 of the 51 of 0.3 eV or more), 0.33 eV (12.1%) in 16 shifts between layers (with the right sign in 16 of the 16 of 0.3 eV or more) and 0.42 eV (42% of a typical shift of 1 eV) in 38 lines counted from another element's or from a metal's Fermi level. Our marks are 25% with nine right signs in ten for each of the first two groups, and 0.5 eV for the third. By those, the first misses. Without GeO₂'s values, whose miss led us to change Ge's PAW file, the first group was 0.29 eV (26.6%) off, and the first misses. 49 more measured values have no calculated one. A measured peak's assignment to a bonding is itself often inferred, and some were measured on another shell, as Ga's and Ge's 3d. Of the shifts in the first two groups, O's 12 were 0.50 eV (32.1%) off. As a test of the frozen core, HSE06's shifts between gas molecules were set against all-electron ΔSCF in PySCF: O 1s was, on average over 15 shifts, 0.02 eV (1%) off. Each value is one atom's, in one small model, and atoms of one bonding differ by a few tenths of an eV in a glass. The core is frozen but for the hole."], "members": [{"member": "interstitial H, 4.0 Å into the amorphous ZrO₂ from interface 1: O226, 4.8 Å from the defect's centre, with bonds to three Zr", "note": "With the defect in charge −1, 5 bonds beyond the defect's own atoms have formed or broken, so the changes include a rearrangement of the stack.", "HSE06": -0.52, "r²SCAN": -0.48, "PBEsol": -0.46}, {"member": "interstitial H, 4.0 Å into the amorphous ZrO₂ from interface 1: O50, 3.6 Å from the defect's centre, with bonds to three Zr", "note": "With the defect in charge −1, 5 bonds beyond the defect's own atoms have formed or broken, so the changes include a rearrangement of the stack.", "r²SCAN": -0.13, "PBEsol": -0.13}, {"member": "interstitial H, 2.0 Å into the amorphous ZrO₂ from interface 1: O213, 2.3 Å from the defect's centre, with bonds to three Zr", "HSE06": -0.25, "r²SCAN": -0.25, "PBEsol": -0.22}, {"member": "interstitial H, 2.0 Å into the amorphous ZrO₂ from interface 1: O77, 4.0 Å from the defect's centre, with bonds to three Zr", "HSE06": -0.36, "r²SCAN": -0.34, "PBEsol": -0.33}, {"member": "interstitial H, 0.3 Å into the amorphous ZrO₂ from interface 1: O116, 4.0 Å from the defect's centre, with bonds to three Al", "HSE06": -0.22, "r²SCAN": -0.21, "PBEsol": -0.2}, {"member": "interstitial H, 0.1 Å into the amorphous Al₂O₃ from interface 1: O210, 2.3 Å from the defect's centre, with bonds to three Zr", "HSE06": -0.12, "r²SCAN": -0.11, "PBEsol": -0.09}, {"member": "interstitial H, 0.1 Å into the amorphous Al₂O₃ from interface 1: O242, 2.2 Å from the defect's centre, with bonds to two Al and one Zr", "HSE06": -0.72, "r²SCAN": -0.71, "PBEsol": -0.64}, {"member": "interstitial H, 2.0 Å into the amorphous Al₂O₃ from interface 1: O232, 2.2 Å from the defect's centre, with bonds to three Al", "note": "With the defect in charge −1, 9 bonds beyond the defect's own atoms have formed or broken, so the changes include a rearrangement of the stack.", "HSE06": -0.68, "r²SCAN": -0.68, "PBEsol": -0.62}, {"member": "interstitial H, 2.0 Å into the amorphous Al₂O₃ from interface 1: O243, 3.5 Å from the defect's centre, with bonds to three Al", "note": "With the defect in charge −1, 9 bonds beyond the defect's own atoms have formed or broken, so the changes include a rearrangement of the stack.", "HSE06": -0.27, "r²SCAN": -0.26, "PBEsol": -0.24}, {"member": "interstitial H, 3.1 Å into the amorphous Al₂O₃ from interface 1: O201, 3.0 Å from the defect's centre, with bonds to two Al and one Zr", "note": "With the defect in charge −1, 5 bonds beyond the defect's own atoms have formed or broken, so the changes include a rearrangement of the stack.", "HSE06": -0.18}, {"member": "interstitial H, 3.1 Å into the amorphous Al₂O₃ from interface 1: O96, 2.6 Å from the defect's centre, with bonds to three Al", "note": "With the defect in charge −1, 5 bonds beyond the defect's own atoms have formed or broken, so the changes include a rearrangement of the stack.", "HSE06": -0.67, "r²SCAN": -0.65, "PBEsol": -0.63}, {"member": "interstitial H, 5.2 Å into the amorphous ZrO₂ from interface 2: O77, 4.1 Å from the defect's centre, with bonds to three Zr", "note": "With the defect in charge −1, 4 bonds beyond the defect's own atoms have formed or broken, so the changes include a rearrangement of the stack.", "HSE06": -0.33, "r²SCAN": -0.32, "PBEsol": -0.3}, {"member": "interstitial H, 5.2 Å into the amorphous ZrO₂ from interface 2: O90, 2.4 Å from the defect's centre, with bonds to three Zr", "note": "With the defect in charge −1, 4 bonds beyond the defect's own atoms have formed or broken, so the changes include a rearrangement of the stack.", "HSE06": -0.18, "r²SCAN": -0.18}]}, {"quantity": "the change that the defect makes in an atom's Zr 3d binding energy, in eV, with the defect in charge −1", "methods_and_checks": ["XPS binding energies by ΔSCF in VASP 6.6.1, with plane waves to 420 eV and PAW potentials, in the screened hybrid HSE06, the meta-GGA r²SCAN and the GGA PBEsol, each self-consistent. A binding energy is the total energy with one core electron taken from one atom, less the ground state's, with the atoms held. The valence electrons relax about the hole. The hole is spherical and has no spin, and the other core electrons are frozen, so there are no multiplets, spin–orbit splittings, satellites or widths. The structures were relaxed beforehand in our DFT code's HSE06. The runs have the one k-point (¼, ¼, ¼). The electron leaves the cell, and the hole's periodic images are removed by this study's own solution of Komsa and Pasquarello's model, with the layers' calculated optical permittivities. That leaves a lone hole at its nearest interface, with the thick layer on each side going on for ever, and with any layer of under 8.5 Å between them as it is. No layer has free carriers. The defect has the lowest form that a search found near its site, from starts that were built by rule or proposed by learned potentials. It's named as it was built, and its bonds show what it became. Only a few of the added and near atoms have a hole. Most near ones were picked for a bond to an added atom or for the largest change of their potential in our DFT code, so they aren't typical. Each charge has the spin that a search for lower electronic states found in our DFT code, and keeps it with the hole. Of the charges that stayed at the defect, those given are up to three that HSE06 has lowest as the Fermi level crosses the gap of amorphous ZrO₂, with the one at its top, and the neutral one of a bare O vacancy. None under −4 was tried, and those over +4 only for some impurities and added protons. The defect's own images are removed by that model too, with static permittivities, and its cell is lined up with the clean stack at the far atoms. Each binding energy is calculated as a difference from the same line in a gas. A shift uses no measured value. The valence edge of amorphous ZrO₂ is its bulk's, at the layer's middle in the clean stack, in each functional's own bands, and a crystal's includes spin–orbit coupling. Its distance from this cell's last filled level is our DFT code's, with r²SCAN's for PBEsol. A measurement from the Fermi level is higher by that level's height over the edge. Against measurements, this study's HSE06 values (r²SCAN's at metals) were off on average by 0.32 eV (28.4%) in 55 shifts of atoms at interfaces or defects (with the right sign in 50 of the 51 of 0.3 eV or more), 0.33 eV (12.1%) in 16 shifts between layers (with the right sign in 16 of the 16 of 0.3 eV or more) and 0.42 eV (42% of a typical shift of 1 eV) in 38 lines counted from another element's or from a metal's Fermi level. Our marks are 25% with nine right signs in ten for each of the first two groups, and 0.5 eV for the third. By those, the first misses. Without GeO₂'s values, whose miss led us to change Ge's PAW file, the first group was 0.29 eV (26.6%) off, and the first misses. 49 more measured values have no calculated one. A measured peak's assignment to a bonding is itself often inferred, and some were measured on another shell, as Ga's and Ge's 3d. As a test of the frozen core, HSE06's shifts between gas molecules were set against all-electron ΔSCF in PySCF: Zr 3d was, in one shift, 0.09 eV (4%) too large. Each value is one atom's, in one small model, and atoms of one bonding differ by a few tenths of an eV in a glass. The core is frozen but for the hole."], "members": [{"member": "interstitial H, 4.0 Å into the amorphous ZrO₂ from interface 1: Zr31, bonded to the added H, with bonds to six O and one H", "note": "With the defect in charge −1, 5 bonds beyond the defect's own atoms have formed or broken, so the changes include a rearrangement of the stack.", "HSE06": -0.24, "r²SCAN": -0.21, "PBEsol": -0.21}, {"member": "interstitial H, 2.0 Å into the amorphous ZrO₂ from interface 1: Zr8, bonded to the added H, with bonds to six O and one H", "HSE06": -0.29, "r²SCAN": -0.25, "PBEsol": -0.25}, {"member": "interstitial H, 0.3 Å into the amorphous ZrO₂ from interface 1: Zr15, bonded to the added H, with bonds to six O and one H", "HSE06": -0.69, "r²SCAN": -0.62, "PBEsol": -0.59}, {"member": "interstitial H, 0.1 Å into the amorphous Al₂O₃ from interface 1: Zr2, bonded to the added H, with bonds to five O and one H", "HSE06": -0.47, "r²SCAN": -0.43, "PBEsol": -0.4}, {"member": "interstitial H, 5.2 Å into the amorphous ZrO₂ from interface 2: Zr5, bonded to the added H, with bonds to seven O and one H", "note": "With the defect in charge −1, 4 bonds beyond the defect's own atoms have formed or broken, so the changes include a rearrangement of the stack.", "HSE06": -0.34, "r²SCAN": -0.29, "PBEsol": -0.29}], "agreement": {"margin": 0.1, "all methods": {"on_each_member's_sign": {"agree": 5, "disagree": 0}, "on_each_pair's_order": {"agree": 7, "disagree": 0, "too_close_to_tell": 3}}, "r²SCAN against HSE06": {"on_each_member's_sign": {"agree": 5, "disagree": 0}, "on_each_pair's_order": {"agree": 7, "disagree": 0, "too_close_to_tell": 3}, "mean_difference": 0.046, "mean_absolute_difference_as_percent_of_the_mean_size": 11.3, "mean_absolute_difference_in_changes_between_members_as_percent_of_their_mean_size": 8.3}, "PBEsol against HSE06": {"on_each_member's_sign": {"agree": 5, "disagree": 0}, "on_each_pair's_order": {"agree": 7, "disagree": 0, "too_close_to_tell": 3}, "mean_difference": 0.058, "mean_absolute_difference_as_percent_of_the_mean_size": 14.3, "mean_absolute_difference_in_changes_between_members_as_percent_of_their_mean_size": 15.7}}}, {"quantity": "the change that the defect makes in an atom's Al 2p binding energy, in eV, with the defect in charge −1", "methods_and_checks": ["XPS binding energies by ΔSCF in VASP 6.6.1, with plane waves to 420 eV and PAW potentials, in the screened hybrid HSE06, the meta-GGA r²SCAN and the GGA PBEsol, each self-consistent. A binding energy is the total energy with one core electron taken from one atom, less the ground state's, with the atoms held. The valence electrons relax about the hole. The hole is spherical and has no spin, and the other core electrons are frozen, so there are no multiplets, spin–orbit splittings, satellites or widths. The structures were relaxed beforehand in our DFT code's HSE06. The runs have the one k-point (¼, ¼, ¼). The electron leaves the cell, and the hole's periodic images are removed by this study's own solution of Komsa and Pasquarello's model, with the layers' calculated optical permittivities. That leaves a lone hole at its nearest interface, with the thick layer on each side going on for ever, and with any layer of under 8.5 Å between them as it is. No layer has free carriers. The defect has the lowest form that a search found near its site, from starts that were built by rule or proposed by learned potentials. It's named as it was built, and its bonds show what it became. Only a few of the added and near atoms have a hole. Most near ones were picked for a bond to an added atom or for the largest change of their potential in our DFT code, so they aren't typical. Each charge has the spin that a search for lower electronic states found in our DFT code, and keeps it with the hole. Of the charges that stayed at the defect, those given are up to three that HSE06 has lowest as the Fermi level crosses the gap of amorphous ZrO₂, with the one at its top, and the neutral one of a bare O vacancy. None under −4 was tried, and those over +4 only for some impurities and added protons. The defect's own images are removed by that model too, with static permittivities, and its cell is lined up with the clean stack at the far atoms. Each binding energy is calculated as a difference from the same line in a gas, and put on an absolute scale by the measured Al 2p at 79.33 eV in Al(C₅H₇O₂)₃ (as given in Schaaf, Lawrence Berkeley Laboratory preprint LBL-4176, 1975, on an old scale that is probably about 0.2 eV low). A shift uses no measured value. The valence edge of amorphous ZrO₂ is its bulk's, at the layer's middle in the clean stack, in each functional's own bands, and a crystal's includes spin–orbit coupling. Its distance from this cell's last filled level is our DFT code's, with r²SCAN's for PBEsol. A measurement from the Fermi level is higher by that level's height over the edge. Against measurements, this study's HSE06 values (r²SCAN's at metals) were off on average by 0.32 eV (28.4%) in 55 shifts of atoms at interfaces or defects (with the right sign in 50 of the 51 of 0.3 eV or more), 0.33 eV (12.1%) in 16 shifts between layers (with the right sign in 16 of the 16 of 0.3 eV or more) and 0.42 eV (42% of a typical shift of 1 eV) in 38 lines counted from another element's or from a metal's Fermi level. Our marks are 25% with nine right signs in ten for each of the first two groups, and 0.5 eV for the third. By those, the first misses. Without GeO₂'s values, whose miss led us to change Ge's PAW file, the first group was 0.29 eV (26.6%) off, and the first misses. 49 more measured values have no calculated one. A measured peak's assignment to a bonding is itself often inferred, and some were measured on another shell, as Ga's and Ge's 3d. As a test of the frozen core, HSE06's shifts between gas molecules were set against all-electron ΔSCF in PySCF: Al 2p was, on average over 2 shifts, 0.15 eV (12%) off. Each value is one atom's, in one small model, and atoms of one bonding differ by a few tenths of an eV in a glass. The core is frozen but for the hole."], "members": [{"member": "interstitial H, 0.3 Å into the amorphous ZrO₂ from interface 1: Al156, bonded to the added H, with bonds to five O and one H", "HSE06": -0.64, "r²SCAN": -0.61, "PBEsol": -0.59}, {"member": "interstitial H, 2.0 Å into the amorphous Al₂O₃ from interface 1: Al134, bonded to the added H, with bonds to four O and one H", "note": "With the defect in charge −1, 9 bonds beyond the defect's own atoms have formed or broken, so the changes include a rearrangement of the stack.", "HSE06": -1.03, "r²SCAN": -1.02, "PBEsol": -0.97}, {"member": "interstitial H, 3.1 Å into the amorphous Al₂O₃ from interface 1: Al172, bonded to the added H, with bonds to four O and one H", "note": "With the defect in charge −1, 5 bonds beyond the defect's own atoms have formed or broken, so the changes include a rearrangement of the stack.", "HSE06": -0.98, "r²SCAN": -0.97, "PBEsol": -0.92}], "agreement": {"margin": 0.1, "all methods": {"on_each_member's_sign": {"agree": 3, "disagree": 0}, "on_each_pair's_order": {"agree": 2, "disagree": 0, "too_close_to_tell": 1}}, "r²SCAN against HSE06": {"on_each_member's_sign": {"agree": 3, "disagree": 0}, "on_each_pair's_order": {"agree": 2, "disagree": 0, "too_close_to_tell": 1}, "mean_difference": 0.0167, "mean_absolute_difference_as_percent_of_the_mean_size": 1.9, "mean_absolute_difference_in_changes_between_members_as_percent_of_their_mean_size": 5.1}, "PBEsol against HSE06": {"on_each_member's_sign": {"agree": 3, "disagree": 0}, "on_each_pair's_order": {"agree": 2, "disagree": 0, "too_close_to_tell": 1}, "mean_difference": 0.0567, "mean_absolute_difference_as_percent_of_the_mean_size": 6.4, "mean_absolute_difference_in_changes_between_members_as_percent_of_their_mean_size": 2.6}}}, {"quantity": "the change that the defect makes in an atom's Al 2p binding energy, in eV, with the defect in charge +1", "methods_and_checks": ["XPS binding energies by ΔSCF in VASP 6.6.1, with plane waves to 420 eV and PAW potentials, in the screened hybrid HSE06, the meta-GGA r²SCAN and the GGA PBEsol, each self-consistent. A binding energy is the total energy with one core electron taken from one atom, less the ground state's, with the atoms held. The valence electrons relax about the hole. The hole is spherical and has no spin, and the other core electrons are frozen, so there are no multiplets, spin–orbit splittings, satellites or widths. The structures were relaxed beforehand in our DFT code's HSE06. The runs have the one k-point (¼, ¼, ¼). The electron leaves the cell, and the hole's periodic images are removed by this study's own solution of Komsa and Pasquarello's model, with the layers' calculated optical permittivities. That leaves a lone hole at its nearest interface, with the thick layer on each side going on for ever, and with any layer of under 8.5 Å between them as it is. No layer has free carriers. The defect has the lowest form that a search found near its site, from starts that were built by rule or proposed by learned potentials. It's named as it was built, and its bonds show what it became. Only a few of the added and near atoms have a hole. Most near ones were picked for a bond to an added atom or for the largest change of their potential in our DFT code, so they aren't typical. Each charge has the spin that a search for lower electronic states found in our DFT code, and keeps it with the hole. Of the charges that stayed at the defect, those given are up to three that HSE06 has lowest as the Fermi level crosses the gap of amorphous ZrO₂, with the one at its top, and the neutral one of a bare O vacancy. None under −4 was tried, and those over +4 only for some impurities and added protons. The defect's own images are removed by that model too, with static permittivities, and its cell is lined up with the clean stack at the far atoms. Each binding energy is calculated as a difference from the same line in a gas, and put on an absolute scale by the measured Al 2p at 79.33 eV in Al(C₅H₇O₂)₃ (as given in Schaaf, Lawrence Berkeley Laboratory preprint LBL-4176, 1975, on an old scale that is probably about 0.2 eV low). A shift uses no measured value. The valence edge of amorphous ZrO₂ is its bulk's, at the layer's middle in the clean stack, in each functional's own bands, and a crystal's includes spin–orbit coupling. Its distance from this cell's last filled level is our DFT code's, with r²SCAN's for PBEsol. A measurement from the Fermi level is higher by that level's height over the edge. Against measurements, this study's HSE06 values (r²SCAN's at metals) were off on average by 0.32 eV (28.4%) in 55 shifts of atoms at interfaces or defects (with the right sign in 50 of the 51 of 0.3 eV or more), 0.33 eV (12.1%) in 16 shifts between layers (with the right sign in 16 of the 16 of 0.3 eV or more) and 0.42 eV (42% of a typical shift of 1 eV) in 38 lines counted from another element's or from a metal's Fermi level. Our marks are 25% with nine right signs in ten for each of the first two groups, and 0.5 eV for the third. By those, the first misses. Without GeO₂'s values, whose miss led us to change Ge's PAW file, the first group was 0.29 eV (26.6%) off, and the first misses. 49 more measured values have no calculated one. A measured peak's assignment to a bonding is itself often inferred, and some were measured on another shell, as Ga's and Ge's 3d. As a test of the frozen core, HSE06's shifts between gas molecules were set against all-electron ΔSCF in PySCF: Al 2p was, on average over 2 shifts, 0.15 eV (12%) off. Each value is one atom's, in one small model, and atoms of one bonding differ by a few tenths of an eV in a glass. The core is frozen but for the hole."], "members": [{"member": "interstitial H, 1.6 Å into the amorphous Al₂O₃ from interface 1: Al156, 4.4 Å from the defect's centre, with bonds to five O", "HSE06": 0.26, "r²SCAN": 0.25, "PBEsol": 0.23}, {"member": "interstitial H, 1.8 Å into the amorphous Al₂O₃ from interface 1: Al172, 3.5 Å from the defect's centre, with bonds to five O", "r²SCAN": 0.3}, {"member": "interstitial H, 2.2 Å into the amorphous Al₂O₃ from interface 1: Al134, 4.4 Å from the defect's centre, with bonds to five O", "note": "With the defect in charge +1, 9 bonds beyond the defect's own atoms have formed or broken, so the changes include a rearrangement of the stack.", "HSE06": 0.11, "r²SCAN": 0.1, "PBEsol": 0.09}]}]}